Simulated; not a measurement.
{"title": "PH₂C(CH₃)₃(g) → PHC(CH₃)₃* + H*, at two bonded surface atoms (bare Ga and bare As) on GaAs(110)", "sort": "dissociative adsorption", "process": "epitaxy on GaAs from the vapour, or its doping, pretreatment or contamination", "equation": "PH₂C(CH₃)₃(g) → PHC(CH₃)₃* + H*", "surface": "GaAs(110): unreconstructed, and the face of cleavage rather than the usual one of growth. It is clean. The site is two bonded surface atoms (Ga and As), which are bare. In the equation, * marks a group on the surface.", "molecules": ["tert-butylphosphine"], "series": [{"series": "dissociative adsorption, as the reaction changes (crystal: GaAs; face: (110); cover of the other sites: none; at two bonded surface atoms (bare Ga and bare As))", "what_changes": "the reaction", "here": "PH₂C(CH₃)₃(g) → PHC(CH₃)₃* + H*"}, {"series": "dissociative adsorption, as the face changes (reaction: PH₂C(CH₃)₃(g) → PHC(CH₃)₃* + H*; crystal: GaAs; cover of the other sites: none)", "what_changes": "the face", "here": "(110), at two bonded surface atoms (bare Ga and bare As)"}, {"series": "dissociative adsorption, as the crystal changes (reaction: PH₂C(CH₃)₃(g) → PHC(CH₃)₃* + H*; face: (110); cover of the other sites: none; site: two bonded surface atoms)", "what_changes": "the crystal", "here": "GaAs, at two bonded surface atoms (bare Ga and bare As)"}, {"series": "dissociative adsorption, as the site changes (reaction: PH₂C(CH₃)₃(g) → PHC(CH₃)₃* + H*; crystal: GaAs; face: (110); cover of the other sites: none)", "what_changes": "the site", "here": "at two bonded surface atoms (bare Ga and bare As)"}], "method": {"slab": "The slab has 5 atomic layers, and was built at the bulk's r²SCAN+rVV10 lattice constants. Its lowest layer is held, as is the underside's ending of H. The top's reconstruction and cover were chosen, and weren't tested against others. For this record DFT relaxed all but the 24 held atoms of the slab's 72 (Ga₃₀As₃₀H₁₂), in a periodic cell of 11.98 by 11.30 Å at 90° (1.35 nm²) that is 27.5 Å high.", "dft": "Plane-wave PAW DFT in our DFT code, with a cutoff of 510 eV (around which the plane waves fade out), a 2×2 mesh of k-points shifted from Γ by 0.5 and 0.5 of a step, Gaussian smearing of 0.02 eV and a dipole correction. Each gas is one molecule in a box, at the same cutoff. Structures were converged on r²SCAN+rVV10's own forces, to 0.03 eV/Å unless a doubt says otherwise, by our optimiser, in which a learned potential only chooses the next point. Each energy is then a single point with a search for lower electronic states, magnetic ones included. The values in HSE06-D3(BJ), rev-vdW-DF2, RPBE and ωB97M-V are such single points on r²SCAN+rVV10's structures, and not those methods' own minima or saddles. RPBE has no dispersion term, so can put a state that dispersion binds, as it does a large adsorbed molecule, far too high.", "search": "Paths were searched with the potential PET-MAD (PET-MAD-S 1.6, learned from r²SCAN without spin), with D3(BJ) added. From 2 choices of reacting atoms it relaxed 112 poses with the bonds half made, tried to climb from 16 of them to saddles, and drove the bonds from 10 other starts, and found 20 paths, repeats included. The choices were of these sorts: PHC(CH₃)₃ goes to the Ga atom and H to the As atom; PHC(CH₃)₃ goes to the As atom and H to the Ga atom. 2 of the lowest paths were then tried in DFT. The record gives one that runs downhill from the gas if there is one, and otherwise the lowest, preferring those without side reactions. Each saddle has a negative curvature in DFT, and was followed down on both sides. A lower path, or another reaction altogether, may exist. Any barrier between the gas and the path's start wasn't searched for in DFT.", "zero_point_terms": "They are harmonic, from the vibrations of 10 atoms at and around the reacting bonds, with all the others held. Each is for r²SCAN+rVV10's own states, and needn't suit a method whose value is between others. None is given for a value whose free molecule isn't wholly among those atoms.", "warnings": "The optimiser's points go through the program's interface for dynamics, which can warn of a trajectory's energy whenever the search jumps to an unrelated structure. A real change of electronic state at a given structure shows against its single point, and is then listed as a doubt."}, "known_errors": ["This sort of step missed our check against measurements. Against 3 measured activation energies of hydrides' and HCl's sticking on Si(001) and Ge(001), with zero-point terms added and the lowest of our mechanisms for each, r²SCAN+rVV10 was off by 0.33 eV on average (98% of their mean size), and too low in each. On the same structures the error was 0.26 eV (77%) in HSE06-D3(BJ), 0.21 eV (62%) in rev-vdW-DF2, 0.19 eV (57%) in RPBE. An apparent activation energy of sticking is only a rough measure of the saddle's energy from the gas.", "In 94 random steps of this kind, a second search with two to four times the tries found a path more than 0.1 eV lower, or one with no barrier, in 6, where barriers averaged 1.0 eV. Six slower ones hadn't ended, and neither search can find a mechanism that wasn't among its routes.", "On our structures, mostly of non-metals, VASP's single points repeated 133 of r²SCAN+rVV10's barriers to 0.008 eV on average (1% of their mean size), and 159 reaction energies to 0.012 eV (1%). A finer k-mesh moved such values by under 0.01 eV on average (under 1%), and by 0.17 eV at most.", "Energies are electronic ones, extrapolated to no smearing, with no zero-point, thermal or entropy terms and no spin–orbit coupling. They hold for this slab and coverage, and the slab's size wasn't varied for this case."], "reacting_bonds": {"site_and_mechanism": "PHC(CH₃)₃ goes to the Ga atom and H to the As atom", "bonds_to_form": ["P73–Ga5", "H87–As2"], "bonds_to_break": ["P73–H87"]}, "outcome": "One saddle was found on the path.", "values": [{"quantity": "barrier", "definition": "The energy of the saddle less that of the adsorbed complex. The path itself starts 0.15 eV above the latter, and no barrier between those two was calculated.", "eV": {"r²SCAN+rVV10": 1.48, "HSE06-D3(BJ)": 1.54, "rev-vdW-DF2": 1.42, "RPBE": 1.4, "ωB97M-V": 1.77}, "agreement": "The slab's 4 methods with dispersion span 0.35 eV, or 24% of r²SCAN+rVV10's value.", "zero_point_term_to_add_eV": {"r²SCAN+rVV10": -0.12}}, {"quantity": "saddle's energy from the gas", "definition": "The energy of the saddle less that of the reactants apart. It's negative where the saddle lies below the gas's level.", "eV": {"r²SCAN+rVV10": 0.25, "HSE06-D3(BJ)": 0.12, "rev-vdW-DF2": 0.42, "RPBE": 1.17, "ωB97M-V": 0.56}, "agreement": "The slab's 4 methods with dispersion agree on the sign, and span 0.44 eV, or 176% of r²SCAN+rVV10's value. RPBE, without dispersion, has the same sign as r²SCAN+rVV10."}, {"quantity": "reverse barrier", "definition": "The energy of the saddle less that of the path's end.", "eV": {"r²SCAN+rVV10": 0.87, "HSE06-D3(BJ)": 0.94, "rev-vdW-DF2": 0.88, "RPBE": 0.87, "ωB97M-V": 1.21}, "agreement": "The slab's 4 methods with dispersion span 0.34 eV, or 39% of r²SCAN+rVV10's value.", "zero_point_term_to_add_eV": {"r²SCAN+rVV10": -0.07}}, {"quantity": "adsorption energy", "definition": "The energy of the adsorbed complex less that of the reactants apart. It's negative where the gas binds, before it reacts. Only places near the reacting sites were searched.", "eV": {"r²SCAN+rVV10": -1.22, "HSE06-D3(BJ)": -1.42, "rev-vdW-DF2": -1.01, "RPBE": -0.23, "ωB97M-V": -1.21}, "agreement": "The slab's 4 methods with dispersion agree on the sign, and span 0.41 eV, or 34% of r²SCAN+rVV10's value. RPBE, without dispersion, has the same sign as r²SCAN+rVV10."}, {"quantity": "reaction energy", "definition": "The energy of the path's end less that of the reactants apart. It's negative where the step releases energy. The product is the minimum in which this path ends, and may not be the lowest.", "eV": {"r²SCAN+rVV10": -0.62, "HSE06-D3(BJ)": -0.83, "rev-vdW-DF2": -0.47, "RPBE": 0.31, "ωB97M-V": -0.65}, "agreement": "The slab's 4 methods with dispersion agree on the sign, and span 0.36 eV, or 58% of r²SCAN+rVV10's value. RPBE, without dispersion, has the opposite sign to r²SCAN+rVV10."}, {"quantity": "reaction energy to the lowest product found", "definition": "The same equation's energy, to the lowest product of a separate search over sites and conformers, which a learned potential proposed and DFT relaxed. No path to that product was calculated. This case's series take this value. Its route or site, before it relaxed: PHC(CH₃)₃ goes to the As atom and H to the Ga atom. In it As2 is bonded to P73, Ga4, Ga14 and Ga5; Ga5 is bonded to H87, As3, As17 and As2; P73 is bonded to H88, C74 and As2; H87 is bonded to Ga5.", "eV": {"r²SCAN+rVV10": -0.81, "HSE06-D3(BJ)": -1.01, "rev-vdW-DF2": -0.66, "RPBE": 0.22, "ωB97M-V": -0.85}, "agreement": "The slab's 4 methods with dispersion agree on the sign, and span 0.35 eV, or 43% of r²SCAN+rVV10's value. RPBE, without dispersion, has the opposite sign to r²SCAN+rVV10."}], "rate_constants": {"about": "log₁₀ of rates in s⁻¹ over one saddle at one site, by harmonic transition-state theory. Each takes its method's energies, and r²SCAN+rVV10's quantum vibrations of the atoms that the zero-point terms cover, with those under 50 cm⁻¹ raised to that. The spread is that of the methods with dispersion. It isn't the whole error, since tunnelling, other paths, anharmonic motion and the other atoms' entropy are left out. None is given where a barrier is too low for the theory, or from a molecule that the method binds by under 3kT. They haven't been checked against measurements, and aren't rates of growth or etching.", "tables": [{"of": "From the adsorbed complex over the saddle. The molecule can desorb instead, so this doesn't rank gases by how readily they react.", "rates": [{"celsius": 400, "log10_per_second": {"r²SCAN+rVV10": 2.7, "HSE06-D3(BJ)": 2.2, "rev-vdW-DF2": 3.0, "RPBE": 3.2, "ωB97M-V": 0.4}, "spread_in_decades": 2.6}, {"celsius": 550, "log10_per_second": {"r²SCAN+rVV10": 4.6, "HSE06-D3(BJ)": 4.2, "rev-vdW-DF2": 4.9, "RPBE": null, "ωB97M-V": 2.8}, "spread_in_decades": 2.1}, {"celsius": 700, "log10_per_second": {"r²SCAN+rVV10": 5.9, "HSE06-D3(BJ)": 5.5, "rev-vdW-DF2": 6.1, "RPBE": null, "ωB97M-V": 4.4}, "spread_in_decades": 1.7}]}, {"of": "Backwards from the path's end over the saddle.", "rates": [{"celsius": 400, "log10_per_second": {"r²SCAN+rVV10": 6.7, "HSE06-D3(BJ)": 6.2, "rev-vdW-DF2": 6.6, "RPBE": 6.8, "ωB97M-V": 4.2}, "spread_in_decades": 2.5}, {"celsius": 550, "log10_per_second": {"r²SCAN+rVV10": 7.9, "HSE06-D3(BJ)": 7.4, "rev-vdW-DF2": 7.8, "RPBE": 7.9, "ωB97M-V": 5.8}, "spread_in_decades": 2.1}, {"celsius": 700, "log10_per_second": {"r²SCAN+rVV10": 8.6, "HSE06-D3(BJ)": 8.3, "rev-vdW-DF2": 8.6, "RPBE": 8.7, "ωB97M-V": 6.9}, "spread_in_decades": 1.7}]}]}, "states": {"about": "All of these are r²SCAN+rVV10's, unless a key names another method. An atom's number is its place in the cell, and a bonded neighbour is any atom within about 1.3 times the sum of the covalent radii, which at a saddle can be a mere contact. Energies count from the surface before the step, with any arriving gas far away. An imaginary wavenumber is from DFT's curvature along a direction that the optimiser's model gave, so its size is a lower limit. Stiff vibrations are the harmonic ones above 1300 cm⁻¹, of the atoms around the reacting bonds alone. A slab's gap and edges are those of the whole thin slab at its k-points, surface states and underside included, so they aren't the material's own. Those points omit Γ, so they can overstate even the slab's gap, and serve only to compare states. Where a molecule has no bound empty level, its LUMO is a state of its box. The dipole is the whole cell's, and is positive where its positive end is on top.", "in_order": [{"state": "the surface before the step", "is": "a minimum", "bonded_neighbours_Å": {"As2": "Ga5 2.42, Ga4 2.42, Ga14 2.47", "Ga5": "As17 2.41, As2 2.42, As3 2.42"}, "bader_charges_e": {"As2": -0.63, "Ga5": 0.68}, "gap_eV": {"r²SCAN+rVV10": 1.73, "HSE06-D3(BJ)": 2.11}, "band_edges_from_the_vacuum_eV": {"r²SCAN+rVV10": {"highest_filled": -5.48, "lowest_empty": -3.75}, "HSE06-D3(BJ)": {"highest_filled": -5.66, "lowest_empty": -3.54}}, "dipole_e_Å": -0.12}, {"state": "the arriving gas", "is": "a molecule of PC₄H₁₁", "lengths_Å": {"P73–H87": 1.42}, "stiff_vibrations_per_cm": [2367, 2375], "bonded_neighbours_Å": {"P73": "H88 1.42, H87 1.42, C74 1.88", "H87": "P73 1.42"}, "bader_charges_e": {"P73": 1.44, "H87": -0.53}, "homo_lumo_gap_eV": {"r²SCAN+rVV10": 5.8, "HSE06-D3(BJ)": 6.06}}, {"state": "the adsorbed complex", "is": "a minimum off the path, the lowest that was found with the gas whole, which may lie at another site", "energy_eV": -1.22, "lengths_Å": {"P73–H87": 1.41, "P73–Ga5": 2.46, "H88–As9": 2.84}, "stiff_vibrations_per_cm": [2421, 2448], "bonded_neighbours_Å": {"Ga5": "As17 2.44, As3 2.46, As2 2.46, P73 2.46", "As9": "Ga12 2.42, Ga11 2.42, Ga21 2.48", "P73": "H88 1.41, H87 1.41, C74 1.86, Ga5 2.46", "H87": "P73 1.41", "H88": "P73 1.41"}, "bader_charges_e": {"Ga5": 0.73, "As9": -0.69, "P73": 1.51, "H87": -0.51, "H88": -0.5, "sum over the atoms from the gas": 0.18}, "gap_eV": {"r²SCAN+rVV10": 1.75, "HSE06-D3(BJ)": 2.14}, "dipole_e_Å": 0.58}, {"state": "the path's start", "is": "a minimum", "energy_eV": -1.07, "lengths_Å": {"P73–Ga5": 2.49, "H87–As2": 3.13, "P73–H87": 1.41}}, {"state": "the saddle", "is": "a saddle", "energy_eV": 0.25, "lengths_Å": {"P73–Ga5": 2.36, "H87–As2": 1.7, "P73–H87": 1.9}, "angles_deg": {"H87–P73–Ga5": 77, "P73–H87–As2": 118}, "imaginary_wavenumber_per_cm": 726, "stiff_vibrations_per_cm": [2386], "bonded_neighbours_Å": {"As2": "H87 1.70, Ga4 2.41, Ga14 2.45, Ga5 2.50", "Ga5": "P73 2.36, As17 2.42, As3 2.45, As2 2.50", "P73": "H88 1.42, C74 1.89, Ga5 2.36", "H87": "As2 1.70"}, "bader_charges_e": {"As2": -0.59, "Ga5": 0.74, "P73": 0.68, "H87": -0.01, "sum over the atoms from the gas": -0.15}, "gap_eV": {"r²SCAN+rVV10": 1.78, "HSE06-D3(BJ)": 2.17}, "dipole_e_Å": 0.22}, {"state": "the path's end", "is": "a minimum", "energy_eV": -0.62, "lengths_Å": {"P73–Ga5": 2.35, "H87–As2": 1.51, "P73–H87": 4.08}, "stiff_vibrations_per_cm": [2180, 2361], "bonded_neighbours_Å": {"As2": "H87 1.51, Ga4 2.43, Ga14 2.45, Ga5 2.57", "Ga5": "P73 2.35, As3 2.46, As17 2.48, As2 2.57", "P73": "H88 1.42, C74 1.89, Ga5 2.35", "H87": "As2 1.51"}, "bader_charges_e": {"As2": -0.29, "Ga5": 0.75, "P73": 0.64, "H87": -0.21, "sum over the atoms from the gas": -0.46}, "gap_eV": {"r²SCAN+rVV10": 1.75, "HSE06-D3(BJ)": 2.16}, "dipole_e_Å": 0.05}]}, "structures": {"about": "Positions in Å of the reacting groups and the atoms that hold them, with the vacuum along +z. The slab is periodic in its plane, so two bonded atoms may be printed a cell apart. The minima and saddles are r²SCAN+rVV10's.", "the path's start": "As2 3.98 1.12 15.45; As3 7.98 1.14 15.49; Ga4 1.99 2.32 14.82; Ga5 5.99 2.51 15.08; Ga14 3.99 -0.05 13.31; As17 5.99 4.15 13.29; P73 5.64 3.36 17.40; C74 6.65 4.26 18.69; C75 6.28 5.74 18.66; H76 6.90 6.28 19.39; H77 6.47 6.19 17.68; H78 5.23 5.91 18.92; C79 6.31 3.67 20.06; H80 6.86 4.22 20.83; H81 5.24 3.76 20.29; H82 6.59 2.62 20.13; C83 8.13 4.05 18.37; H84 8.73 4.53 19.14; H85 8.39 2.99 18.35; H86 8.39 4.49 17.41; H87 5.50 2.10 18.00; H88 4.33 3.85 17.62", "the saddle": "As2 4.01 1.31 15.18; As3 7.97 1.15 15.48; Ga4 1.90 2.39 14.79; Ga5 6.09 2.70 15.20; Ga14 4.00 -0.18 13.25; As17 6.01 4.18 13.28; P73 5.32 2.98 17.41; C74 6.29 3.88 18.76; C75 6.03 5.38 18.67; H76 6.62 5.89 19.44; H77 6.32 5.78 17.70; H78 4.97 5.61 18.84; C79 5.83 3.33 20.11; H80 6.38 3.84 20.91; H81 4.77 3.50 20.27; H82 6.02 2.26 20.20; C83 7.78 3.58 18.54; H84 8.36 4.03 19.36; H85 7.98 2.51 18.53; H86 8.13 4.01 17.60; H87 4.37 1.44 16.84; H88 4.20 3.84 17.25", "the path's end": "As2 4.05 1.41 15.12; As3 8.00 1.10 15.49; Ga4 1.86 2.41 14.82; Ga5 6.20 2.78 15.43; Ga14 4.00 -0.12 13.20; As17 6.00 4.11 13.35; P73 5.59 3.97 17.36; C74 6.81 3.47 18.72; C75 6.46 4.36 19.92; H76 7.11 4.11 20.76; H77 6.61 5.42 19.68; H78 5.43 4.23 20.23; C79 6.55 2.01 19.08; H80 7.18 1.72 19.94; H81 5.51 1.84 19.35; H82 6.81 1.34 18.26; C83 8.27 3.69 18.34; H84 8.92 3.43 19.19; H85 8.56 3.05 17.50; H86 8.46 4.73 18.06; H87 3.83 0.45 16.26; H88 6.24 5.18 16.98"}, "run_times": ["relaxations with the learned potential PET-MAD and D3(BJ) (72 atoms): 32 s on 8 vCPUs (AMD EPYC).", "search for the step's paths with the learned potential PET-MAD and D3(BJ) (88 atoms): 1,601 s on 16 vCPUs (AMD EPYC).", "r²SCAN+rVV10 relaxation in our DFT code, with the learned potential PET-MAD choosing the steps, 7 runs (72 to 88 atoms): 70 to 132 s each on 16 vCPUs (AMD EPYC).", "r²SCAN+rVV10 single point in our DFT code, with a search for lower electronic states, 10 runs (72 to 88 atoms): 124 to 251 s each on 16 vCPUs (AMD EPYC).", "r²SCAN+rVV10 relaxation of a molecule in our DFT code, with the learned potential PET-MAD choosing the steps (16 atoms): 19 s on 8 vCPUs (AMD EPYC).", "r²SCAN+rVV10 single point of a molecule in our DFT code, with a search for lower electronic states (16 atoms): 26 s on 8 vCPUs (AMD EPYC).", "r²SCAN+rVV10 search for saddles and their ends in our DFT code, with the learned potential PET-MAD choosing the steps (88 atoms): 1,326 s on 16 vCPUs (AMD EPYC).", "search for the lowest product with the learned potential PET-MAD and D3(BJ) (88 atoms): 396 s on 16 vCPUs (AMD EPYC).", "rev-vdW-DF2 single point in our DFT code, with a search for lower electronic states, 2 runs (72 to 88 atoms): 100 to 117 s each on 16 vCPUs (AMD EPYC).", "RPBE single point in our DFT code, with a search for lower electronic states, 2 runs (72 to 88 atoms): 109 to 195 s each on 16 vCPUs (AMD EPYC, AMD EPYC 9755).", "HSE06-D3(BJ) single point in our DFT code, with a search for lower electronic states (88 atoms): 33 s on one H100.", "ωB97M-V single point in our DFT code, with a search for lower electronic states (88 atoms): 74 s on one H100.", "rev-vdW-DF2 single point of a molecule in our DFT code, with a search for lower electronic states (16 atoms): 16 s on 8 vCPUs (AMD EPYC).", "RPBE single point of a molecule in our DFT code, with a search for lower electronic states (16 atoms): 11 s on 8 vCPUs (AMD EPYC).", "HSE06-D3(BJ) single point of a molecule in our DFT code, with a search for lower electronic states (16 atoms): 23 s on 8 vCPUs (AMD EPYC).", "ωB97M-V single point of a molecule in our DFT code, with a search for lower electronic states (16 atoms): 53 s on 8 vCPUs (AMD EPYC).", "HSE06-D3(BJ) single point in our DFT code, with a search for lower electronic states (72 atoms): 21 s on one H200.", "ωB97M-V single point in our DFT code, with a search for lower electronic states (72 atoms): 57 s on one H200.", "rev-vdW-DF2 single points on 3 structures in our DFT code, with a search for lower electronic states (88 atoms): 965 s on 16 vCPUs (Intel Xeon).", "RPBE single points on 3 structures in our DFT code, with a search for lower electronic states (88 atoms): 673 s on 16 vCPUs (Intel Xeon).", "HSE06-D3(BJ) single points on 3 structures in our DFT code, with a search for lower electronic states (88 atoms): 109 s on one H100.", "ωB97M-V single points on 3 structures in our DFT code, with a search for lower electronic states (88 atoms): 200 s on one H100.", "r²SCAN+rVV10 force constants by finite differences in our DFT code, 4 runs (72 to 88 atoms): 669 to 1,984 s each on 16 vCPUs (AMD EPYC, AMD EPYC 9755, Intel Xeon).", "r²SCAN+rVV10 force constants by finite differences in our DFT code (16 atoms): 73 s on 8 vCPUs (AMD EPYC)."]}